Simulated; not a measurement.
{"material": "amorphous SiO₂/largely crystalline HfO₂ with an oxide layer of 50% Sc and 50% Sr", "family": "dipole layers between amorphous silica and largely crystalline hafnia", "design": {"dopant": "Sr", "codopant": "Sc", "share": 50}, "added_cations_1e14_per_cm2": {"Sc": 3.63, "Sr": 3.63}, "method": "Learned potentials made this structure. NEP89 quenched the two films, and PET-MAD relaxed them, and then, with every mass set to 25 u, melted the middle of the stack at 5000 K, held it at 3200 K for 4.5 ps, cooled it to 1400 K in 9 ps and then to 100 K, and relaxed it. r²SCAN at 500 eV (PAW, Γ point, dipole correction) then relaxed it for up to 12 steps, towards 0.12 eV/Å. Atoms tagged 0 stayed where the potentials put them, and those tagged 2 moved as one body. The undoped stacks' and crystalline oxides' values were calculated beforehand in the DFT code, with the same PAW files. A threshold shift is the vacuum step of a blank, which is the same stack with a layer of HfO₂, less this stack's.", "check_against_measurements": "This method missed its check: for six elements, differences between mean shifts were 0.32 V off, where 0.25 was allowed and predicting no change gives 0.44. That supports a large change's direction, and not its size. The other quantities are unchecked. Measured with Sc alone, in other stacks: −0.05 V for a whole film of its oxide, with fixed charge taken out (Adachi et al., ECS Transactions 11(4), 157, 2007). Measured with Sr alone, in other stacks: the most negative of five caps of unknown dose (Kirsch et al., Applied Physics Letters, 2008), whose shifts were 0.25 to 0.6 V in size (Sivasubramani et al., VLSI Symposium 2007).", "limits": "There is no silicon channel, gate metal or fixed charge, and the layer was put at the interface by hand. The potentials have no explicit long-range electrostatics. PET-MAD's energies favour large dipoles more than r²SCAN's do, so it probably exaggerates differences between layers. The slab's free faces can set its gap. The melt's height is fixed by an assumed volume for each oxide, which the added thickness mostly repeats.", "note": "This is one small glass. Its step scatters from glass to glass by 0.6 to 1.2 V, depending on the layer, so only the mean of many is a prediction. A state's shares are as the DFT code divides it among the atoms, and another division would give other shares.", "zero_of_the_shifts": "The blank only adds HfO₂ to HfO₂, which should shift nothing, yet its vacuum step lies 0.26 ± 0.05 V from that of the stack with no layer, for an unknown cause. So the zero of these shifts is unsure by about that much, and those from the blank were mostly more negative than the measured ones.", "threshold_shift_of_all_cells_V": {"mean": -0.715, "standard_error": 0.079, "cells": 128, "mean_from_the_stack_with_no_layer": -0.45}, "r2SCAN": {"vacuum_step_hafnia_less_silica_eV": -0.957, "slab_gap_eV": 4.008, "highest_filled_state_shares": {"O": 0.94, "Si": 0.01, "Hf": 0.02, "Sc": 0.04, "Sr": 0.0}, "lowest_empty_state_shares": {"O": 0.61, "Si": 0.06, "Hf": 0.06, "Sc": 0.03, "Sr": 0.24}, "threshold_shift_V": -0.703, "largest_force_left_eV_per_angstrom": 0.076, "dopants": {"Sc": {"effective_coordination_number": 5.04, "oxygen_bond_angstrom": 2.084, "share_of_its_oxygens_on_Si": 0.28, "share_of_its_oxygens_on_Hf": 0.78}, "Sr": {"effective_coordination_number": 4.39, "oxygen_bond_angstrom": 2.499, "share_of_its_oxygens_on_Si": 0.47, "share_of_its_oxygens_on_Hf": 0.53}}, "Si_O_Si_bridges": 43, "oxygens_on_one_Si": 10, "O_O_bonds": 0}, "structure_from_the_learned_potentials": {"cell_angstrom": [10.5, 10.5, 29.0], "elements": "O O O O O O Si O O O O Si O Si O O O O O O Si Si O O O Si O O Si Si O O Si O O O Si Si O O O Si O Si O Si O O O O O Si Si Si O O Si Si O Si O Si O Si O O O Si O O O Si O Hf Hf O O Hf O Hf Hf O O Hf O O Hf O O O O O Hf Hf Hf O O O O O O Hf O Hf O O O Hf O Hf O Hf Hf Hf O O Hf O O O O O O Hf O O O O O O O O Hf O O O Hf Hf O O Hf Hf O O O Sc Sc O O O O Sr O O O Sr Sr O Sr O Sc Sc", "tags": "011100101001001010101011100101000010110010110100011001110010010011011101122211221122222221111111222122221222111221111121211112221121122121222111111111111111111111", "positions_angstrom": [[5.513, 0.102, 5.593], [9.595, 0.921, 10.027], [9.553, 6.999, 12.362], [6.654, 6.022, 9.289], [1.048, 9.253, 6.357], [4.401, 6.578, 8.482], [4.315, 3.447, 9.688], [0.268, 1.223, 5.552], [3.728, 7.455, 13.007], [9.171, 1.807, 7.538], [7.974, 6.078, 5.424], [4.46, 8.386, 11.924], [6.774, 4.021, 6.402], [9.333, 6.546, 8.166], [0.406, 1.382, 12.416], [2.059, 8.61, 8.67], [1.389, 10.451, 10.473], [5.366, 3.629, 8.484], [9.328, 6.541, 9.779], [2.837, 3.448, 9.044], [5.602, 7.314, 9.259], [8.251, 4.642, 6.203], [4.731, 2.157, 10.603], [7.654, 8.207, 10.944], [6.968, 1.481, 12.22], [6.03, 10.327, 8.607], [4.247, 4.987, 6.439], [6.542, 0.44, 10.036], [10.263, 1.562, 8.691], [2.045, 9.001, 10.244], [8.074, 7.434, 7.611], [4.642, 2.486, 6.185], [9.298, 1.867, 5.918], [9.106, 3.44, 5.481], [2.222, 3.821, 16.249], [2.879, 0.58, 6.092], [0.073, 8.272, 12.48], [0.279, 3.002, 12.676], [4.71, 0.629, 8.067], [7.489, 8.835, 5.497], [10.073, 3.432, 16.189], [4.408, 0.924, 6.477], [1.253, 8.0, 11.319], [1.007, 2.97, 15.556], [7.22, 0.104, 7.554], [6.34, 1.926, 10.818], [5.75, 8.758, 8.37], [9.016, 5.047, 7.592], [2.831, 7.26, 6.536], [1.144, 3.679, 11.423], [3.505, 9.185, 10.862], [1.318, 0.357, 6.473], [1.547, 7.996, 7.263], [1.367, 3.977, 9.74], [1.152, 3.483, 13.964], [1.5, 5.528, 9.699], [7.268, 7.373, 6.178], [4.265, 6.544, 6.86], [9.798, 9.606, 11.883], [5.257, 3.793, 6.871], [1.049, 0.831, 8.01], [6.517, 4.896, 10.483], [5.643, 7.14, 6.217], [7.098, 10.354, 5.942], [5.434, 9.406, 12.654], [5.164, 7.404, 10.812], [0.276, 7.023, 7.546], [0.05, 0.378, 11.225], [7.483, 5.586, 11.594], [0.243, 3.057, 9.086], [8.124, 0.929, 5.28], [8.455, 6.84, 11.122], [0.492, 10.18, 17.98], [0.52, 1.971, 23.289], [0.521, 7.226, 23.287], [5.773, 3.124, 23.711], [7.888, 10.125, 13.797], [5.862, 3.62, 18.49], [9.274, 8.375, 23.712], [9.272, 9.81, 22.183], [0.528, 0.861, 19.628], [9.269, 10.096, 20.034], [2.266, 8.373, 23.714], [7.52, 7.227, 23.292], [7.52, 0.721, 21.703], [4.02, 0.721, 21.701], [2.271, 4.56, 22.191], [5.771, 8.375, 23.72], [9.271, 5.933, 23.661], [5.759, 7.38, 19.814], [5.785, 2.144, 19.917], [9.306, 7.347, 19.831], [5.79, 8.86, 18.308], [2.279, 8.834, 18.234], [7.583, 1.069, 19.529], [7.516, 7.699, 18.081], [7.524, 3.448, 21.896], [4.021, 5.972, 21.705], [0.524, 5.964, 21.708], [2.2, 9.015, 16.199], [0.522, 3.438, 21.898], [4.02, 7.223, 23.292], [5.768, 0.683, 23.657], [2.27, 9.808, 22.182], [5.783, 9.228, 16.229], [0.521, 8.688, 21.889], [2.273, 5.931, 23.662], [5.772, 4.564, 22.186], [2.266, 7.353, 19.719], [4.037, 1.033, 19.57], [9.288, 8.823, 16.267], [5.77, 9.812, 22.188], [9.274, 4.562, 22.19], [7.551, 6.238, 19.581], [5.811, 4.849, 20.086], [9.219, 4.836, 20.015], [2.501, 3.802, 18.229], [2.273, 10.092, 20.023], [2.269, 3.12, 23.719], [5.781, 10.132, 19.966], [4.021, 3.446, 21.901], [4.174, 4.978, 18.07], [2.379, 4.841, 20.051], [4.039, 6.323, 19.6], [4.05, 7.689, 17.924], [9.27, 0.681, 23.656], [4.022, 8.695, 21.903], [0.52, 0.714, 21.704], [6.621, 1.512, 15.282], [9.494, 2.094, 19.38], [7.52, 5.974, 21.708], [0.541, 8.447, 13.991], [9.261, 8.776, 18.356], [9.271, 3.123, 23.716], [5.769, 5.933, 23.66], [3.978, 10.231, 18.075], [7.521, 1.977, 23.285], [0.511, 6.16, 19.593], [7.52, 8.695, 21.901], [2.269, 0.678, 23.654], [4.02, 1.973, 23.287], [8.109, 1.684, 14.04], [2.123, 2.098, 19.32], [7.463, 4.954, 17.998], [4.844, 4.676, 10.722], [7.233, 9.82, 12.018], [0.431, 10.134, 15.71], [7.594, 10.224, 18.015], [4.224, 2.432, 17.929], [9.231, 3.188, 13.053], [7.432, 2.445, 18.028], [2.63, 5.796, 11.714], [7.052, 3.336, 10.376], [0.483, 7.535, 17.948], [0.602, 4.738, 18.188], [10.387, 6.701, 15.709], [4.092, 7.763, 15.392], [9.342, 0.87, 15.363], [4.21, 0.956, 15.953], [1.508, 1.405, 15.636], [7.609, 10.081, 15.853], [9.168, 3.685, 18.095]]}, "structure_after_r2SCAN": {"cell_angstrom": [10.5, 10.5, 29.0], "elements": "O O O O O O Si O O O O Si O Si O O O O O O Si Si O O O Si O O Si Si O O Si O O O Si Si O O O Si O Si O Si O O O O O Si Si Si O O Si Si O Si O Si O Si O O O Si O O O Si O Hf Hf O O Hf O Hf Hf O O Hf O O Hf O O O O O Hf Hf Hf O O O O O O Hf O Hf O O O Hf O Hf O Hf Hf Hf O O Hf O O O O O O Hf O O O O O O O O Hf O O O Hf Hf O O Hf Hf O O O Sc Sc O O O O Sr O O O Sr Sr O Sr O Sc Sc", "tags": "011100101001001010101011100101000010110010110100011001110010010011011101122211221122222221111111222122221222111221111121211112221121122121222111111111111111111111", "positions_angstrom": [[5.513, 0.102, 5.593], [9.642, 0.902, 10.033], [9.662, 7.052, 12.327], [6.669, 6.036, 9.253], [1.048, 9.253, 6.357], [4.401, 6.578, 8.482], [4.32, 3.466, 9.692], [0.268, 1.223, 5.552], [3.796, 7.491, 12.981], [9.171, 1.807, 7.538], [7.974, 6.078, 5.424], [4.535, 8.414, 11.908], [6.774, 4.021, 6.402], [9.333, 6.546, 8.166], [0.446, 1.501, 12.372], [2.059, 8.61, 8.67], [1.509, 10.526, 10.483], [5.366, 3.629, 8.484], [9.334, 6.552, 9.772], [2.837, 3.448, 9.044], [5.613, 7.316, 9.241], [8.251, 4.642, 6.203], [4.769, 2.19, 10.616], [7.731, 8.261, 10.981], [7.064, 1.571, 12.16], [6.03, 10.327, 8.607], [4.247, 4.987, 6.439], [6.556, 0.473, 10.016], [10.263, 1.562, 8.691], [2.139, 9.065, 10.218], [8.074, 7.434, 7.611], [4.642, 2.486, 6.185], [9.298, 1.867, 5.918], [9.106, 3.44, 5.481], [2.847, 4.118, 15.982], [2.879, 0.58, 6.092], [0.217, 8.299, 12.427], [0.491, 3.141, 12.607], [4.71, 0.629, 8.067], [7.489, 8.835, 5.497], [10.744, 3.638, 16.218], [4.408, 0.924, 6.477], [1.345, 8.026, 11.224], [1.586, 3.234, 15.417], [7.22, 0.104, 7.554], [6.388, 1.974, 10.773], [5.75, 8.758, 8.37], [9.016, 5.047, 7.592], [2.831, 7.26, 6.536], [1.33, 3.712, 11.328], [3.612, 9.241, 10.829], [1.318, 0.357, 6.473], [1.547, 7.996, 7.263], [1.39, 4.015, 9.669], [1.453, 3.666, 13.809], [1.496, 5.565, 9.606], [7.268, 7.373, 6.178], [4.265, 6.544, 6.86], [9.939, 9.646, 11.88], [5.257, 3.793, 6.871], [1.049, 0.831, 8.01], [6.548, 4.937, 10.466], [5.643, 7.14, 6.217], [7.098, 10.354, 5.942], [5.544, 9.381, 12.692], [5.227, 7.423, 10.8], [0.276, 7.023, 7.546], [0.153, 0.429, 11.22], [7.506, 5.642, 11.581], [0.247, 3.059, 9.087], [8.124, 0.929, 5.28], [8.518, 6.885, 11.138], [1.127, 10.71, 17.795], [1.198, 2.53, 23.104], [1.198, 7.785, 23.102], [6.451, 3.683, 23.525], [8.108, 10.309, 13.719], [6.517, 4.136, 18.293], [9.952, 8.935, 23.527], [9.949, 10.37, 21.998], [1.189, 1.399, 19.441], [9.938, 10.639, 19.872], [2.943, 8.933, 23.528], [8.198, 7.786, 23.107], [8.198, 1.281, 21.517], [4.697, 1.281, 21.515], [2.948, 5.119, 22.005], [6.449, 8.934, 23.534], [9.949, 6.492, 23.475], [6.394, 7.899, 19.648], [6.433, 2.687, 19.73], [9.952, 7.866, 19.704], [6.409, 9.363, 18.164], [2.927, 9.342, 18.077], [8.229, 1.595, 19.357], [8.164, 8.222, 17.946], [8.202, 4.007, 21.71], [4.698, 6.532, 21.52], [1.201, 6.524, 21.522], [2.756, 9.382, 16.022], [1.2, 3.998, 21.713], [4.698, 7.783, 23.106], [6.445, 1.243, 23.472], [2.947, 10.368, 21.997], [6.389, 9.645, 16.11], [1.198, 9.248, 21.704], [2.951, 6.49, 23.476], [6.45, 5.123, 22.001], [2.941, 7.897, 19.585], [4.686, 1.568, 19.375], [9.92, 9.249, 16.185], [6.448, 10.371, 22.003], [9.952, 5.121, 22.004], [8.2, 6.758, 19.4], [6.468, 5.379, 19.884], [9.926, 5.361, 19.816], [3.143, 4.325, 17.973], [2.932, 10.65, 19.838], [2.946, 3.68, 23.533], [6.422, 10.68, 19.787], [4.699, 4.006, 21.716], [4.808, 5.491, 17.839], [3.024, 5.358, 19.832], [4.685, 6.827, 19.406], [4.674, 8.189, 17.758], [9.947, 1.24, 23.471], [4.699, 9.254, 21.718], [1.198, 1.274, 21.519], [7.133, 1.934, 15.187], [10.139, 2.62, 19.264], [8.197, 6.533, 21.523], [0.845, 8.478, 13.865], [9.907, 9.298, 18.263], [9.949, 3.682, 23.53], [6.446, 6.492, 23.475], [4.61, 10.745, 17.892], [8.199, 2.537, 23.1], [1.184, 6.69, 19.425], [8.197, 9.255, 21.716], [2.947, 1.238, 23.469], [4.697, 2.533, 23.101], [8.446, 1.893, 13.817], [2.752, 2.645, 19.076], [8.136, 5.479, 17.815], [4.873, 4.703, 10.711], [7.339, 9.905, 12.024], [0.998, 10.495, 15.57], [8.234, 10.728, 17.867], [4.876, 2.948, 17.739], [9.462, 3.477, 12.918], [8.099, 2.963, 17.869], [2.67, 5.852, 11.665], [7.092, 3.386, 10.321], [1.14, 8.104, 17.879], [1.294, 5.385, 17.879], [11.054, 7.052, 15.788], [4.707, 8.209, 15.18], [9.841, 1.151, 15.022], [4.789, 1.434, 15.761], [2.12, 1.695, 15.43], [8.238, 10.401, 15.765], [9.818, 4.17, 17.977]]}, "run_times": ["melt and quench of 2 cells with the learned potential PET-MAD, 64 runs (162 atoms): 1,805 to 4,701 s each on 4 vCPUs (AMD EPYC, Intel Xeon).", "r²SCAN relaxation, 128 runs (162 atoms): 118 to 1,779 s each on 16 vCPUs (AMD EPYC, Intel Xeon).", "HSE06 single point, 4 runs (162 atoms): 430 to 992 s each on 16 vCPUs (AMD EPYC, Intel Xeon)."]}